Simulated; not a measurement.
{"formula": "BaCaCdCl6", "space_group": "P-31c", "property": "electric field gradients and quadrupole couplings", "method": {"name": "r²SCAN+rVV10", "program": "dft", "known_error": "In our tests on 74 crystals, 83 quadrupole couplings of various elements lay typically 10% from the measured ones, and within 25% four times in five, though small ones can be far off."}, "notes": ["The gradients are for atoms at rest. Vzz is the tensor's principal value of largest size. A coupling is the size of eQVzz/h, for the isotope's tabulated quadrupole moment Q (Stone, IAEA, INDC(NDS)-0833, 2021).", "The remaining notes are on the crystal's structure and ground state.", "The gap of a halide in r²SCAN+rVV10 is typically 25 to 35% too narrow, by our tests."], "caution": "Some of these results are doubtful; see the notes after them.", "structure": {"cell": {"a": 6.909, "c": 13.088}, "sites": [["Ba", "2b", 0, 0, 0], ["Ca", "2c", "1/3", "2/3", 0.25], ["Cd", "2d", "2/3", "1/3", 0.25], ["Cl", "12i", 0.01, 0.3693, 0.6341]], "relaxed_in": "r²SCAN+rVV10", "starting_structure": "a calculated one from the Alexandria database"}, "values": {"sites": {"Ba": {"Vzz_1e21_V_per_m2": -0.45, "asymmetry": 0.0, "isotope": "137Ba", "quadrupole_coupling_size_MHz": 2.59, "highest_NQR_line_MHz": 1.29}, "Ca": {"Vzz_1e21_V_per_m2": 0.33, "asymmetry": 0.0, "isotope": "43Ca", "quadrupole_coupling_size_MHz": 0.325, "highest_NQR_line_MHz": 0.07}, "Cd": {"Vzz_1e21_V_per_m2": -0.177, "asymmetry": 0.0}, "Cl": {"Vzz_1e21_V_per_m2": 5.64, "asymmetry": 0.85, "Vzz_axis": "towards a neighbouring Cd", "isotope": "35Cl", "quadrupole_coupling_size_MHz": 11.1, "highest_NQR_line_MHz": 6.19}}}, "ground_state": {"method": "r²SCAN+rVV10", "program": "dft", "energy_above_hull_meV_per_atom": 48, "magnetic_order": "none"}, "notes_on_the_results": {"notes": ["By Löwdin's projections, Cl's p orbital along the axis of Vzz holds 1.83 electrons, and the two across it 1.88 each on average. These counts move charge from anions to cations, so they compare only between sites with like neighbours, and to about 0.03 electron. In our tests an imbalance of under 0.2 electron followed the gradient poorly.", "Where the asymmetry is near 1, Vzz's sign and axis say little."]}, "run_times": {"this_property": ["r²SCAN+rVV10 single point with electric field gradients (18 atoms, 75 k-points): 29 s on 4 vCPUs (Intel Xeon).", "r²SCAN+rVV10 single point (18 atoms, 75 k-points): 40 s on 4 vCPUs (Intel Xeon).", "Together these used 4.6 vCPU-minutes."]}}